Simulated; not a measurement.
{"what": "Modifying a surface, as before an etch: OH replaced by Br, on amorphous HfO₂ with 6.7 OH per nm²", "coverage": "1 exchange in the cell, which is 0.8 per nm²", "series": "The coverage changes, through 1, 2, 4, 6 and 8 in the cell.", "method": "Plane-wave PAW DFT in our DFT code, with a smooth cutoff centred on 570 eV, a Γ-centred 2×2 mesh, a dipole correction, and Gaussian smearing of 0.02 eV, extrapolated to zero. Slabs and gases were relaxed in r²SCAN+rVV10. RPBE, rev-vdW-DF2 and HSE06 are single points on the r²SCAN+rVV10 structures and lattice, and of those only rev-vdW-DF2 has dispersion. The cell keeps the untreated lattice, so a modified layer can be strained. Energies have no zero-point, thermal or spin–orbit terms, and none is a barrier. Each slab's energy had a search for lower electronic states, spin-polarised ones included (a lighter one in HSE06). Each gas is the lowest of a few shapes, in each functional's own lowest spin, which needn't be the measured ground state.", "starting_surface": "Hf₂₈H₁₄O₆₃, over 119.5 Å². The slab was cut from a glass that the learned potential PET-MAD-S 1.6 quenched from the melt, and that r²SCAN+rVV10 relaxed to zero stress. Its lower part is held, and carries three split water molecules. That potential placed the water, and annealed the slab, and r²SCAN+rVV10 then chose among several forms. This is one patch of 1.2 nm² of one glass, whose sites differ from each other and from other patches'.", "search": "Basin hopping with short anneals, on the learned potentials PET-MAD-XS and PET-MAD-S (1.6), which have no spin, tried 4,687 structures, with the added atoms on the surface, in its bonds and beneath it. The lowest structures with other added elements were also tried here, first on a learned potential. The surface's own atoms could move, but none was added or lost beyond the exchange, which fixes only the net composition. A structure didn't count if a molecule had come off (but for a hydride that hydrogen bonds hold), if two like added atoms had bonded, if one lay among the held atoms, or if it stood over 6 Å above the starting top. DFT calculated 16 of them and relaxed 14, with PET-MAD-S choosing the optimiser's steps. The lowest in this cell needn't be the real surface's form, nor one that it can reach.", "known_errors": "This surface's values haven't been checked against measurements. On elemental metals, r²SCAN+rVV10 overbound 14 measured adatoms by a mean 12% of their bonds (0.41 eV), and RPBE erred by 5%. Against nine measured enthalpies of reactions among main-group gases, the bare electronic energies were off by a mean 2% (0.16 eV) in r²SCAN+rVV10, 8% in RPBE, 5% in rev-vdW-DF2 and 2% in HSE06. Against four of tungsten's fluorides, which also lack spin–orbit coupling, r²SCAN+rVV10 overbound by a mean 7% (0.9 eV). Removal energies haven't been checked against measurements, and aren't etch rates. They can jump by several eV between coverages, with how well the hole heals. Of about 1,600 whose remaining atoms another calculation also reached, a fifth were over 10% lower with the rest in its lowest known form. RPBE's removal energies can be far below the others'. In one test each on Si, TiN and HfO₂, relaxing the slabs in RPBE at its own volume raised them by 1, 5 and 19% (up to 0.65 eV), which closed under a fifth of that difference. A second search, twice as hard and from another seed, ended over 0.05 eV a cell above or below the first in 3 of 78 plain overlayers, and in 33 of 76 rebuilt layers. Those 33 differed by a median 3% of the mean reaction energy (0.04 eV), and four by over 10%. On the same structures and one k-point, VASP differed from our DFT code by a mean 0.7% in both 173 reaction energies (0.01 eV) and 100 removal energies (0.03 eV).", "lowest_structure_in_r²SCAN+rVV10": "The added atoms lie on the surface, and break none of its back bonds.", "reaction_energies_eV (negative is downhill)": [{"reaction": "OH(surface) + HBr(g) → Br(surface) + H₂O(g)", "mean_from_the_starting_surface": {"r²SCAN+rVV10": -0.73, "RPBE": -0.66, "rev-vdW-DF2": -0.67, "HSE06": -0.76}, "methods_on_its_sign": "they agree"}, {"reaction": "OH(surface) + 1/2 Br₂(g) → Br(surface) + 1/2 O₂(g) + 1/2 H₂(g)", "mean_from_the_starting_surface": {"r²SCAN+rVV10": 1.23, "RPBE": 1.23, "rev-vdW-DF2": 1.32, "HSE06": 1.31}, "methods_on_its_sign": "they agree"}], "the_modified_layer": {"about": "All in r²SCAN+rVV10, as means over each group. For the surface's own atoms, two numbers are the values before and after the modification. Bonds are judged by distance. A back bond joins two of the starting surface's atoms, other than H and terminal groups, and counts as broken once it's 25% longer or another atom has gone into it. ICOHP (more negative for a stronger covalent bond, and not a bond energy) and the bond order ICOBI come from our DFT code's own, still provisional projection, and compare only between bonds of the same elements. Bader's charges are left out where their basins are in doubt. Löwdin's depend on the projection, and show only trends.", "added_atoms": [{"atoms": "1 Br, bonded to 1 Hf", "height_over_those_Å": 2.36, "Bader_charge_e": -0.71, "Löwdin_charge_e": -0.46, "Br–Hf": {"length_Å": 2.687, "ICOHP_eV": -3.69, "ICOBI": 0.64}}], "lowest_and_highest_added_atom_over_the_starting_top_Å": [0.12, 0.12], "mean_distance_to_the_nearest_like_added_atom_Å": {"Br": 10.82}, "the_surface's_atoms": [{"atoms": "1 Hf, bonded to 1 Br of the added atoms", "rise_Å": -0.04, "Bader_charge_e": [2.74, 2.69], "change_of_Löwdin_charge_e": -0.07, "back_bonds_an_atom": {"before": 6.0, "kept": 6.0}, "kept_back_bonds": {"to": "O", "length_Å": [2.186, 2.159], "ICOHP_eV": [-4.06, -4.26], "ICOBI": [0.494, 0.53]}}], "broken_back_bonds_in_the_cell": 0}, "levels_eV": {"about": "The edges are the highest filled and lowest empty levels on the mesh, from the vacuum over the top face. The whole slab's are often states of its untreated back, so the upper half's take only levels with a third or more of their weight above about the starting slab's middle, and can jump by 1 eV or more as a level crosses that share. They are a thin slab's, which may be surface states, and aren't the bulk's ionisation energy or electron affinity.", "edges": {"r²SCAN+rVV10": {"before": {"whole_slab": [-5.67, -1.39], "upper_half": [-5.67, -1.39]}, "after": {"whole_slab": [-6.41, -2.11], "upper_half": [-6.97, -1.96]}}, "HSE06": {"before": {"whole_slab": [-6.37, -1.06], "upper_half": [-6.37, -1.06]}, "after": {"whole_slab": [-7.11, -1.71], "upper_half": [-7.51, -1.71]}}}, "rise_of_the_vacuum_level_over_the_held_atoms'_potential": {"r²SCAN+rVV10": 0.73, "RPBE": 0.72, "rev-vdW-DF2": 0.71, "HSE06": 0.73}}, "other_structures": {"others_that_r²SCAN+rVV10_relaxed_to_within_0.01_to_0.2_eV_a_cell": 3, "some_with_other_sites_or_bonds (which needn't be the next lowest)": [{"r²SCAN+rVV10_energy_above_this_one_eV_a_cell": 0.05, "added_atoms": "1 Br bonded to 1 Hf. Broken bonds of the surface's own: 2. New ones: 2."}]}, "structure": {"about": "Relaxed in r²SCAN+rVV10, in Cartesian Å, and without its 76 deepest atoms.", "cell": [[11.045, 0.0, 0.0], [-0.301, 10.819, 0.0], [0.0, 0.0, 32.0]], "added": ["Br 5.11 5.49 15.12"], "others": ["H 5.50 2.93 14.43", "H 3.14 6.88 13.99", "H 1.67 4.14 13.66", "H 6.21 7.26 13.63", "O 5.06 2.79 13.59", "H 2.55 10.67 13.47", "O 2.34 3.58 13.24", "O 3.01 6.43 13.14", "H 6.18 9.74 12.98", "O 6.67 7.73 12.92", "Hf 4.17 4.62 12.76", "O 3.12 10.66 12.70", "O 6.25 10.68 12.70", "Hf 4.95 1.30 12.11", "O 5.87 5.33 11.86", "O 1.00 8.61 11.86", "O 0.75 5.05 11.81", "O 9.46 6.84 11.61", "O 9.64 10.52 11.39", "Hf 7.42 6.70 11.38", "Hf 1.93 6.80 11.37", "O 3.90 2.86 11.33", "Hf 1.85 3.31 11.16", "Hf 7.92 0.13 11.14", "O 6.56 1.86 11.09", "O 1.58 1.22 11.06", "O 3.21 5.17 11.01"]}, "run_times": ["r²SCAN+rVV10 relaxation of the starting surface in our DFT code, with other functionals' single points (105 atoms): 673 s on 16 vCPUs (AMD EPYC).", "r²SCAN+rVV10 relaxations of a gas in our DFT code, with other functionals' single points, 5 runs (2 to 3 atoms): 29 to 800 s each on 8 vCPUs (AMD EPYC).", "relaxations with the treatment undone, on the learned potential PET-MAD-S (1.6): 404 s on 16 vCPUs (AMD EPYC).", "HSE06 single points in our DFT code, from r²SCAN+rVV10's states, 2 runs (104 to 105 atoms): 53 to 58 s each on one H200.", "basin hopping on the learned potentials PET-MAD-XS and PET-MAD-S (1.6), 2 runs (104 atoms): 1,255 to 1,766 s each on 16 vCPUs (AMD EPYC).", "r²SCAN+rVV10 relaxations of a coverage's candidates in our DFT code, with other functionals' single points (104 atoms): 5,755 s on 16 vCPUs (Intel Xeon).", "relaxations with a learned potential, and not DFT (104 atoms): 2 s on one shared H100.", "a look for atoms to remove, on the learned potential PET-MAD-S (1.6): 3 s on 16 vCPUs (Intel Xeon)."]}